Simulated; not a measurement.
{"material": "amorphous La₂O₃", "defect": "Ge in place of La", "method": "These results are calculated by density functional theory, in the hybrid HSE06 unless a key names another functional. The film is modelled by 6 periodic cells, with no surface, which were chosen from 9 for a low energy and a wide gap. First the learned potential PET-MAD-S 1.6 quenched them from the melt at about 400 K/ps, with springs to keep hot anions from pairing. r²SCAN then aged each by keeping whichever of over 100 local disturbances lowered it, and r²SCAN+rVV10 relaxed it to zero stress. Plain r²SCAN then relaxed its atoms once more. Each site is a random La atom of a cell. The film only relaxes about the defect, and isn't melted or annealed with it, so an impurity that was there during growth may be bonded otherwise. Our plane-wave PAW DFT code relaxed each charge at fixed volume and spin, first in r²SCAN (500 eV) from distorted starts and from the neighbouring charges' structures, and then in HSE06 (450 eV) from the best of those, at Γ. Spin–orbit coupling and zero-point motion are left out. Charged cells have Kumagai and Oba's correction, and vertical levels that of Gake et al., both in our own code, with the film's dielectric constants from perturbation theory in r²SCAN, at Γ in one to three of its cells.", "known_error": "In our tests, mostly on vacancies, H and main-group guests in oxides and nitrides, a site's thermodynamic level in HSE06 moved by 0.05 eV in VASP at the same structures (root mean square), by 0.2 in a cell four times as large, and by 0.2 with 60% more starts, which moved a mean of six sites by 0.1. Most hardly moved, and a few by 1 eV or more. Those starts moved HSE06's vertical levels by 0.4 eV, and formation energies in both HSE06 and r²SCAN by 0.2, apart from two sites in Si₃N₄. Where we compared them, HSE06's gaps of such cells lay from about 1.5 eV under measured ones (SiO₂ and AlN) to about 1 over (Nb₂O₅), so whether a level near an edge is in a real film's gap isn't settled.", "check_against_measurements": "In HSE06, eleven vertical levels in amorphous oxides were 0.9 eV from measured absorption, photoemission and detrapping energies (root mean square), which misses our bar of 0.6, though an absorption also has the attraction that these leave out. The error in a change was 1.2 eV, against 2.1 for predicting none. HSE06's thermodynamic levels in two silicate glasses failed against redox potentials in melts: under 80% of pairs were in order, and changes were worse than predicting none. A melt compensates each charge and these cells don't, and the errors follow the defect's charge, by about 1 eV for each unit.", "definitions": "A level is the Fermi level at which two relaxed charges are equal in energy, whatever barrier lies between them. A vertical level keeps the atoms of its first charge, and has no attraction between electron and hole. Each method's edges are its own highest filled and lowest empty levels of the same cell with nothing added. They can be tail states, and they and the film's own traps can lie on the miscoordinated atoms that a fast quench leaves. U is the level at which a charge gains an electron less that at which it loses one. It is given only at sites where every carrier is on or beside the defect, and the spin on the Ge changes in both steps with no bond between anions made or broken, so its mean needn't be the difference of the mean levels. A carrier counts as spread if under about half of it lies in a sphere of 15 atoms' volume. So small a cell can't hold a shallow, hydrogen-like state. A state with no unpaired electron is spin-restricted. Each method has its own state of each charge, which is the lowest that it found, except that one with a spread carrier has to be 0.7 eV lower to count, and one with a carrier trapped elsewhere 0.5 eV. Charges that weren't tried can be lower, as the film itself can trap further carriers. A bond is any contact within 0.45 Å of the covalent radii's sum that no third atom bridges at over 80°. Formation energies have the Fermi level at the method's own valence edge, and exchange atoms with Ge and double hcp La. They leave out what the glass itself gained, where undoing the defect shows a gain. If the Ge held all the change, its formal valence would be the charge plus 3. An atom's spin or share is that in its Voronoi cell.", "charges_tried": ["+1", "0", "−1"], "site": "5 of 6", "place_angstrom": [1.57, 3.12, 1.08], "bonds_of_the_La_that_was_there_in_r2scan": "O at 2.34, O at 2.42, O at 2.44, O at 2.45, O at 2.56, O at 2.60 Å", "the_host_cells_atoms_by_number_of_bonds_in_r2scan": {"La": {"5": 8, "6": 17, "7": 15, "8": 2}, "O": {"3": 3, "4": 47, "5": 12, "6": 1}}, "structure_before_relaxing_made_from_the_r2scan_host": {"lattice_angstrom": [[12.421, 0.421, 0.186], [0.425, 12.312, 0.241], [0.185, 0.238, 12.143]], "positions_angstrom": {"La1": [4.16, 7.69, 5.84], "La2": [9.65, 11.9, 9.86], "La3": [10.95, 7.91, 4.19], "La4": [7.41, 8.99, 4.88], "La5": [1.46, 9.87, 4.12], "La6": [0.98, 8.54, 7.6], "La7": [1.62, 6.64, 2.17], "La8": [3.49, 9.17, 10.96], "La9": [10.35, 8.55, 9.67], "La10": [2.48, 11.75, 0.96], "La11": [3.89, 10.97, 7.68], "La12": [0.43, 1.17, 6.45], "La13": [2.88, 1.97, 9.9], "La14": [11.09, 0.85, 3.43], "La15": [5.96, 11.67, 10.76], "La16": [8.38, 11.49, 2.75], "La17": [4.83, 6.02, 12.04], "La18": [8.47, 5.75, 6.68], "La19": [6.52, 2.39, 9.13], "La20": [6.88, 8.6, 8.55], "La21": [10.77, 6.17, 0.32], "La22": [4.8, 8.68, 2.32], "La23": [4.47, 5.54, 8.35], "La24": [11.04, 4.44, 4.1], "La25": [4.81, 12.5, 3.65], "La26": [1.34, 4.95, 6.2], "La27": [11.62, 10.38, 1.04], "La28": [1.58, 5.58, 10.2], "La29": [1.01, 11.6, 9.94], "La30": [7.2, 2.44, 3.92], "La31": [7.65, 8.65, 12.23], "La32": [7.83, 6.08, 2.73], "La33": [10.48, 10.85, 6.29], "La34": [9.29, 2.31, 6.63], "La35": [8.09, 5.39, 10.48], "La36": [11.13, 4.41, 8.86], "La37": [4.08, 2.4, 6.28], "La38": [5.24, 2.47, 0.69], "La39": [7.07, 12.0, 6.69], "La40": [11.02, 2.14, 12.18], "La41": [4.62, 4.96, 3.65], "O42": [3.0, 7.71, 3.79], "O43": [6.21, 4.19, 10.94], "O44": [0.93, 1.55, 11.61], "O45": [8.65, 6.51, 12.48], "O46": [6.22, 6.57, 7.38], "O47": [10.91, 5.13, 6.61], "O48": [0.17, 11.58, 5.33], "O49": [8.94, 6.93, 8.77], "O50": [10.26, 6.12, 2.58], "O51": [5.58, 9.43, 6.55], "O52": [8.47, 3.92, 8.38], "O53": [4.4, 3.28, 8.46], "O54": [2.92, 3.92, 11.28], "O55": [3.86, 4.99, 5.91], "O56": [12.84, 6.0, 4.26], "O57": [6.54, 7.21, 10.6], "O58": [2.16, 9.82, 9.03], "O59": [6.74, 2.1, 6.32], "O60": [6.37, 0.97, 2.03], "O61": [1.81, 2.81, 5.64], "O62": [5.86, 7.16, 4.21], "O63": [1.36, 10.24, 11.85], "O64": [5.23, 9.75, 0.22], "O65": [5.13, 9.86, 9.39], "O66": [8.86, 0.67, 4.42], "O67": [4.46, 12.48, 5.9], "O68": [12.52, 8.84, 2.68], "O69": [11.47, 10.37, 8.65], "O70": [3.43, 11.86, 10.85], "O71": [0.65, 5.27, 0.39], "O72": [5.96, 6.87, 1.39], "O73": [3.56, 6.82, 10.21], "O74": [2.58, 9.47, 6.21], "O75": [9.76, 10.01, 4.17], "O76": [1.96, 0.55, 8.1], "O77": [4.83, 2.62, 4.08], "O78": [1.05, 4.01, 8.54], "O79": [11.15, 2.11, 8.19], "O80": [6.52, 4.14, 2.39], "O81": [6.75, 11.35, 4.43], "O82": [8.04, 13.15, 10.68], "O83": [10.39, 4.28, 11.19], "O84": [0.61, 11.32, 2.32], "O85": [4.95, 1.61, 10.93], "O86": [12.11, 9.07, 5.85], "O87": [11.63, 2.87, 2.13], "O88": [8.2, 9.97, 10.22], "O89": [8.64, 4.17, 4.69], "O90": [7.45, 9.22, 2.36], "O91": [10.29, 12.47, 1.75], "O92": [10.29, 8.6, -0.15], "O93": [3.28, 4.7, 1.86], "O94": [2.38, 6.64, 7.57], "O95": [11.16, 2.42, 5.19], "O96": [3.21, 1.4, 1.52], "O97": [11.44, 12.35, 11.29], "O98": [5.79, 12.6, 8.54], "O99": [9.22, 12.53, 7.67], "O100": [3.27, 7.61, 0.82], "O101": [3.46, 10.71, 2.91], "O102": [8.82, 7.14, 4.86], "O103": [11.84, 6.82, 9.96], "O104": [8.43, 9.8, 6.94], "Ge105": [1.57, 3.12, 1.08]}}, "gap_in_hse06_ev": 4.7, "gap_in_r2scan_ev": 3.69, "levels": [{"charges": "+1/0", "above_valence_edge_in_hse06_ev": 3.95, "below_conduction_edge_in_hse06_ev": 0.75, "above_valence_edge_in_r2scan_ev": 3.1}, {"charges": "0/−1", "above_valence_edge_in_hse06_ev": 1.95, "below_conduction_edge_in_hse06_ev": 2.75, "above_valence_edge_in_r2scan_ev": 1.21}, {"charges": "+1/−1", "above_valence_edge_in_hse06_ev": 2.95, "below_conduction_edge_in_hse06_ev": 1.75, "above_valence_edge_in_r2scan_ev": 2.15}], "vertical_levels": [{"from_charge": "0", "to_charge": "+1", "above_valence_edge_in_hse06_ev": 0.21, "below_conduction_edge_in_hse06_ev": 4.49}, {"from_charge": "0", "to_charge": "−1", "above_valence_edge_in_hse06_ev": 3.43, "below_conduction_edge_in_hse06_ev": 1.26}, {"from_charge": "−1", "to_charge": "0", "above_valence_edge_in_hse06_ev": 0.58, "below_conduction_edge_in_hse06_ev": 4.12}], "u_by_charge_in_hse06_ev": {"0": -2.0}, "states_in_hse06": [{"charge": "+1", "unpaired_electrons": 0, "lowest_of_the_charges_tried_at_fermi_levels": "below 2.95 eV", "formation_energy_in_r2scan_ev": 2.83, "correction_included_in_hse06_ev": -0.06, "bonds_of_the_added_Ge": "O at 1.73, O at 1.76, O at 1.77, O at 1.80 Å", "unpaired_electrons_tried_in_either_method": [0], "starts": {"HSE06": 1, "r²SCAN": 10}, "largest_force_ev_per_angstrom": 0.022, "relaxed_positions_of_atoms_that_moved_over_0.15_angstrom": {"La1": [3.91, 7.69, 5.66], "La2": [9.46, 12.06, 10.23], "La4": [7.29, 8.79, 5.14], "La5": [1.54, 10.02, 3.88], "La8": [3.32, 9.21, 10.91], "La9": [10.4, 8.71, 9.7], "La10": [2.58, 12.17, 0.94], "La12": [0.64, 0.93, 6.04], "La13": [2.7, 2.16, 9.55], "La14": [10.83, 0.66, 3.4], "La15": [5.77, 11.7, 10.82], "La16": [8.34, 11.04, 2.85], "La17": [4.9, 5.94, 11.8], "La18": [8.85, 5.69, 6.88], "La19": [6.69, 2.38, 8.84], "La21": [10.75, 6.27, 0.43], "La22": [4.73, 8.57, 2.18], "La23": [4.57, 5.57, 8.02], "La24": [11.02, 4.3, 4.0], "La25": [5.07, 12.45, 3.55], "La27": [11.79, 10.44, 0.93], "La28": [1.62, 5.81, 9.99], "La29": [0.75, 11.87, 9.71], "La30": [7.34, 2.48, 4.08], "La32": [7.79, 6.23, 2.73], "La33": [10.38, 10.8, 6.48], "La34": [9.51, 2.18, 6.64], "La35": [8.27, 5.32, 10.45], "La36": [11.51, 3.74, 8.96], "La38": [6.15, 2.1, 0.57], "La40": [11.46, 2.48, 12.29], "La41": [4.63, 4.82, 3.49], "O42": [2.87, 7.86, 3.59], "O43": [6.38, 4.03, 10.94], "O44": [0.49, 1.88, 10.27], "O46": [6.57, 6.41, 7.48], "O47": [11.23, 4.84, 6.86], "O48": [0.02, 11.33, 5.2], "O49": [9.09, 6.97, 8.95], "O51": [5.42, 9.12, 6.69], "O52": [8.73, 3.77, 8.47], "O53": [4.54, 3.35, 8.37], "O54": [3.04, 4.05, 11.24], "O55": [3.93, 5.02, 5.73], "O58": [2.13, 10.04, 8.97], "O60": [6.88, 0.88, 2.39], "O62": [5.7, 7.14, 4.15], "O63": [1.55, 10.64, 11.76], "O64": [5.2, 9.62, 0.13], "O66": [8.86, 0.5, 4.97], "O69": [11.27, 10.73, 8.88], "O70": [3.58, 12.44, 10.88], "O71": [0.69, 5.02, 0.34], "O72": [5.8, 6.68, 1.36], "O73": [3.66, 6.81, 9.97], "O74": [2.51, 9.56, 6.06], "O75": [9.57, 9.85, 4.45], "O76": [2.04, 0.61, 7.9], "O78": [1.3, 4.1, 8.54], "O79": [11.45, 1.63, 7.93], "O80": [6.69, 4.17, 2.59], "O81": [6.66, 11.02, 4.5], "O82": [7.56, 13.36, 11.12], "O83": [10.62, 4.42, 11.14], "O84": [0.63, 11.57, 2.23], "O85": [4.57, 1.06, 13.06], "O86": [11.59, 8.81, 6.34], "O87": [10.62, 2.76, 2.29], "O88": [8.18, 10.06, 10.39], "O89": [8.91, 3.99, 5.04], "O90": [7.43, 8.84, 2.36], "O91": [10.22, 11.77, 1.9], "O93": [3.01, 4.52, 1.78], "O94": [2.34, 6.72, 7.36], "O95": [11.31, 2.28, 5.06], "O96": [1.22, 2.2, 0.92], "O97": [11.36, 12.67, 11.41], "O99": [8.81, 12.89, 8.26], "O100": [3.1, 7.48, 0.65], "O101": [3.47, 10.85, 2.78], "O102": [8.82, 7.02, 4.95], "O103": [12.48, 7.75, 9.72], "O104": [8.23, 9.9, 7.14], "Ge105": [1.94, 3.74, 0.61]}}, {"charge": "0", "unpaired_electrons": 1, "carriers": "on or beside the defect", "formation_energy_in_r2scan_ev": 5.93, "bonds_of_the_added_Ge": "O at 1.77, O at 1.80, O at 1.80 Å", "atoms_with_most_spin": [{"atom": "Ge105", "spin": 0.55}, {"atom": "O96", "spin": 0.14, "from_the_added_atom_angstrom": 1.8, "bonds": "Ge at 1.80, La at 2.65, La at 2.72, La at 2.74 Å"}, {"atom": "O54", "spin": 0.11, "from_the_added_atom_angstrom": 1.8, "bonds": "Ge at 1.77, La at 2.52, La at 2.58, La at 2.87 Å"}, {"atom": "O93", "spin": 0.1, "from_the_added_atom_angstrom": 1.8, "bonds": "Ge at 1.80, La at 2.33, La at 2.62, La at 2.79 Å"}], "other_minima": [{"uncorrected_energy_over_this_in_hse06_ev": 0.08, "unpaired_electrons": 1}], "unpaired_electrons_tried_in_either_method": [1], "starts": {"HSE06": 2, "r²SCAN": 20}, "largest_force_ev_per_angstrom": 0.033, "relaxed_positions_of_atoms_that_moved_over_0.15_angstrom": {"La1": [4.04, 7.74, 5.74], "La2": [9.51, 12.0, 10.02], "La10": [2.38, 11.94, 0.9], "La12": [0.53, 1.05, 6.32], "La14": [10.95, 0.75, 3.45], "La16": [8.36, 11.31, 2.83], "La17": [4.94, 6.06, 11.93], "La18": [8.64, 5.71, 6.77], "La19": [6.52, 2.36, 8.94], "La23": [4.47, 5.58, 8.18], "La28": [1.56, 5.73, 10.26], "La36": [11.32, 4.11, 8.86], "La38": [5.91, 2.17, 0.3], "O42": [2.96, 7.89, 3.7], "O43": [6.36, 4.17, 10.92], "O44": [0.84, 1.36, 11.3], "O46": [6.38, 6.49, 7.43], "O47": [11.11, 5.02, 6.74], "O52": [8.61, 3.83, 8.4], "O54": [3.02, 3.97, 11.45], "O60": [6.5, 0.89, 2.15], "O66": [8.79, 0.58, 4.62], "O71": [0.62, 5.75, 0.26], "O75": [9.69, 9.95, 4.31], "O78": [1.18, 4.0, 8.72], "O79": [11.32, 1.92, 8.16], "O80": [6.66, 4.2, 2.56], "O81": [6.63, 11.19, 4.41], "O82": [7.96, 13.41, 11.02], "O83": [10.55, 4.36, 11.14], "O85": [4.91, 1.63, 10.75], "O86": [11.99, 9.03, 5.98], "O87": [11.04, 2.76, 2.22], "O89": [8.79, 4.03, 4.92], "O90": [7.5, 9.05, 2.4], "O91": [10.23, 12.21, 1.8], "O94": [2.45, 6.71, 7.36], "O96": [3.43, 1.73, 1.32], "O99": [9.11, 12.58, 7.86], "O101": [3.46, 10.86, 2.78], "O103": [12.31, 7.43, 9.5], "Ge105": [2.52, 3.24, 0.99]}}, {"charge": "−1", "unpaired_electrons": 0, "carriers": "on or beside the defect", "lowest_of_the_charges_tried_at_fermi_levels": "above 2.95 eV", "formation_energy_in_r2scan_ev": 7.14, "correction_included_in_hse06_ev": 0.17, "bonds_of_the_added_Ge": "O at 1.87, O at 1.92, O at 1.95 Å", "unpaired_electrons_tried_in_either_method": [0, 2], "starts": {"HSE06": 1, "r²SCAN": 28}, "largest_force_ev_per_angstrom": 0.045, "relaxed_positions_of_atoms_that_moved_over_0.15_angstrom": {"La10": [2.36, 11.96, 0.95], "La14": [10.94, 0.74, 3.43], "La17": [4.92, 6.12, 11.95], "La23": [4.46, 5.58, 8.2], "La36": [11.28, 4.2, 8.84], "O44": [0.77, 1.32, 11.3], "O47": [11.05, 5.04, 6.68], "O54": [2.9, 3.91, 11.48], "O71": [0.61, 5.97, 0.17], "O78": [1.14, 4.02, 8.67], "O79": [11.26, 2.0, 8.15], "O80": [6.6, 4.22, 2.53], "O83": [10.54, 4.37, 11.14], "O87": [10.91, 2.74, 2.2], "O89": [8.75, 4.07, 4.86], "O91": [10.23, 12.19, 1.75], "O93": [3.49, 4.58, 1.7], "O94": [2.48, 6.72, 7.36], "O96": [3.21, 1.69, 1.39], "O101": [3.45, 10.83, 2.8], "O103": [12.3, 7.33, 9.39], "Ge105": [2.17, 3.32, 1.1]}}]}